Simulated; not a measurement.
{"formula": "LiAc2RhO6", "space_group": "C2/m", "property": "electric field gradients and quadrupole couplings", "method": {"name": "r²SCAN", "program": "dft", "known_error": "In our tests on 74 crystals, none a known magnet or with a U, 83 quadrupole couplings lay typically 10% from the measured ones, but small ones can be far off, and in four salts with nearly degenerate d orbitals Fe's Mössbauer splittings were mostly 1.6 to 3 times too large."}, "notes": ["The gradients are for atoms at rest. Vzz is the tensor's principal value of largest size. A coupling is the size of eQVzz/h, for the isotope's tabulated quadrupole moment Q (Stone, IAEA, INDC(NDS)-0833, 2021). A site's number counts its element's sites in the structure's order.", "We haven't compared a gradient at Ac with measurement, so the known error doesn't cover it.", "The gradients are those of the magnetic state, whose order, uneven filling of the orbitals or slight distortion can give a site a gradient or an asymmetry that the structure's symmetry forbids. Where it makes a site's atoms differ, the largest is given. An NQR line leaves out the hyperfine field of that order, which would split it.", "The values leave out spin–orbit coupling.", "The remaining notes are on the crystal's structure and ground state.", "Without a U, r²SCAN can turn an insulating oxide or halide with moments into a metal.", "The magnetic orders were compared without spin–orbit coupling, which is strong on Rh, and can change which is lowest.", "r²SCAN can give a metal moments that are too large, or that the real one lacks, and can choose the wrong order."], "caution": "Some of these results are doubtful; see the notes after them.", "structure": {"cell": {"a": 9.715, "b": 5.574, "c": 5.667, "beta": 125.56}, "sites": [["Li", "2a", 0, 0, 0], ["Rh", "2d", 0, 0.5, 0.5], ["Ac", "4i", 0.2504, 0, 0.7492], ["O", "4i", 0.2564, 0, 0.2051], ["O", "8j", 0.0266, 0.2553, 0.2839]], "relaxed_in": "r²SCAN", "starting_structure": "a calculated one from the Alexandria database"}, "values": {"sites": {"Li": {"Vzz_1e21_V_per_m2": -0.02}, "Rh": {"Vzz_1e21_V_per_m2": 3.12, "asymmetry": 0.95}, "Ac": {"Vzz_1e21_V_per_m2": 9.47, "asymmetry": 0.67}, "O1": {"Vzz_1e21_V_per_m2": 6.46, "asymmetry": 0.05, "isotope": "17O", "quadrupole_coupling_size_MHz": 4.0, "highest_NQR_line_MHz": 1.2}, "O2": {"Vzz_1e21_V_per_m2": 6.32, "asymmetry": 0.04, "isotope": "17O", "quadrupole_coupling_size_MHz": 3.91, "highest_NQR_line_MHz": 1.17}}}, "ground_state": {"method": "r²SCAN", "program": "dft", "energy_above_hull_meV_per_atom": 0, "magnetic_order": "ferromagnetic"}, "notes_on_the_results": {"notes": ["At Rh, Ac, O1 and O2, a coarser mesh of k-points may change the gradient by up to a quarter, or by 0.04 × 10²¹ V/m² where it is small.", "At Li the asymmetry comes out as 0.93, with Vzz along c, and 7Li's coupling and highest NQR line as 0.022 and 0.013 MHz. Only Vzz is given as a value, and it shows only that the gradient is near zero, since in a metal so small a one may be mostly the k-mesh's noise.", "Where the asymmetry is near 1, Vzz's sign and axis say little.", "The remaining notes are on the crystal's structure and ground state.", "The crystal's relaxation began in space group P2_1/c with 20 atoms in the primitive cell, and ended within 0.03 Å of the higher symmetry of space group C2/m."]}, "run_times": {"this_property": ["r²SCAN single point with electric field gradients, 2 runs (20 atoms, spin-polarised): 45 s (350 k-points) and 3.5 min (768 k-points) on 16 vCPUs."]}}